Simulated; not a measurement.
{"reaction": "Pb(NEt2)2 → Pb(NEt2) + NEt2", "what": "Loss of NEt2 from bis(diethylamido)lead as a radical, in the gas", "ligands": {"NEt2": "diethylamido"}, "about": "Each species is calculated as one uncharged molecule in vacuum, in its lowest form found, whatever its form in a real solid, liquid or vapour. Molecules are chosen to fill series, and some have never been made.", "series": ["Loss of NEt2 from M(NEt2)2 as a radical, in the gas", "Loss of X from PbX2 as a radical, in the gas"], "method": {"program": "The DFT code, in Gaussian basis sets, with all electrons and scalar relativity (X2C).", "structures": "Shapes, conformers and spins were searched with the learned potential OrbMol-v2. The lowest few of each spin were then relaxed in PBE0-D3(BJ), which also gave the harmonic vibrations. That used x2c-TZVPPall on C and H, and the energies' basis on other atoms.", "energies": "Single points on those structures, each with a search for lower electronic states, in x2c-TZVPPall (quadruple zeta from K on) with added diffuse functions, and with no counterpoise correction. Open shells are unrestricted, and so is a singlet where that lowers it. Each species has the spin that is lowest in ωB97M-V, which is the main method. ωB97M(2) is a double hybrid.", "CCSD(T)": "On restricted Hartree–Fock orbitals, in x2c-TZVPPall, plus MP2's change on going to x2c-QZVPPall with added diffuse functions. Hf to Hg instead have cc-pwCVTZ-PP and cc-pwCVQZ-PP, with core potentials. The valence is correlated, with any shells just under it, and the rest is frozen. It isn't extrapolated to a complete basis.", "thermal_terms": "An ideal gas at 1 bar, of rigid rotors with PBE0-D3(BJ)'s unscaled harmonic vibrations. The entropy of modes under about 100 cm⁻¹ is damped by Grimme's formula. Only one conformer counts, so entropies and free energies of floppy molecules are rough. All the methods share these terms, and the spin–orbit shift.", "charges_and_bond_orders": "Intrinsic charges and spin populations come from the DFT code's own form of intrinsic atomic orbitals, and bond orders are Wiberg–Mayer indices in similar orbitals.", "spin_orbit_coupling": "Its shift is that of self-consistent two-component PBE0, in a triple-zeta basis with spin–orbit core potentials on heavy atoms. A light degenerate radical has its first-order lowering instead, and a free F, Cl or Br atom has its hydride's shift plus that lowering (an atom's from the DFT code's built-in PBE atom)."}, "check_against_measurements": "This reaction counts as unchecked, as the check had too few cases like it. On 36 measured main-group bond enthalpies (nearly all to H, halogens or alkyls, and none of them to Ga or In), ωB97M-V is off by a mean of 10 kJ/mol (3.1%), and passes the marks that were set beforehand.", "check_of_the_search": "Of 139 random reactions that were searched again, with 2.5 times the effort and other random starts, 0 of 263 species and 2 of 32 saddles came out over 4 kJ/mol lower. The largest fall in a barrier was 41 kJ/mol (13%). The reaction enthalpies moved by a mean of 0.1 kJ/mol (0.04%). That leaves out 1 whose repeat hadn't ended.", "products_less_reactants": {"enthalpy_at_298_K_kJ_per_mol": {"ωB97M-V": 179.7, "PBE0-D3(BJ)": 171.9, "r²SCAN-D4": 164.8, "ωB97M(2)": 190.8, "CCSD(T)": 189.8}, "agreement": "The 5 values agree on its sign. They span 26 kJ/mol, or 14% of ωB97M-V's.", "its_parts_kJ_per_mol": {"ωB97M-V electronic energy": 216.0, "spin–orbit shift": -26.0, "PBE0-D3(BJ) zero-point energy": -10.4, "heating to 298 K": 0.1}, "PBE0-D3(BJ)_entropy_at_298_K_J_per_mol_K": 196, "ωB97M-V_Gibbs_energy_at_1_bar_kJ_per_mol": {"298 K": 121, "500 K": 80, "700 K": 38}, "D3(BJ)_dispersion's_part_of_PBE0's_value_kJ_per_mol": 20.7}, "the_broken_bond_in_PBE0-D3(BJ)": {"ligand": "NEt2", "distances_Å": {"Pb–N": 2.158}, "bond_order": 0.94, "relaxed_force_constant_N_per_m": 214, "ligand's_intrinsic_charge_e": -0.32, "ligand's_Bader_charge_e": -0.51, "electronic_energy_to_part_the_unrelaxed_fragments_kJ_per_mol": 219, "their_relaxation_afterwards_kJ_per_mol": {"the rest": -3, "the ligand": -9}}, "ceilings_on_the_rate": {"method": "A rough ceiling, as no path was searched: the equilibrium constant, times the rate at which the two products would rejoin if every collision of hard spheres 5 Å across did so, and at most kT/h. A barrier to rejoining, a change of spin or the need to line up makes the real rate lower, perhaps by powers of ten. It's the forward rate alone, in the high-pressure limit, so a small molecule at a reactor's pressure can be far slower, and a surface far faster. The rates aren't checked against measurements, and an error of 10 kJ/mol changes one 8-fold at 300 °C. The methods share their entropies, whose error can be tenfold too, and isn't in the spread.", "200 °C": {"log10_of_the_rate_per_s": {"ωB97M-V": 0.3, "PBE0-D3(BJ)": 1.2, "r²SCAN-D4": 1.9, "ωB97M(2)": -0.9, "CCSD(T)": -0.8}, "spread_across_methods_in_powers_of_ten": 2.9, "in_ωB97M-V": {"set_by": "the products' parting", "ΔH_kJ_per_mol": 178, "log10_of_the_prefactor_of_exp(−ΔH/RT)_per_s": 19.9}}, "300 °C": {"log10_of_the_rate_per_s": {"ωB97M-V": 3.8, "PBE0-D3(BJ)": 4.5, "r²SCAN-D4": 5.1, "ωB97M(2)": 2.8, "CCSD(T)": 2.9}, "spread_across_methods_in_powers_of_ten": 2.4, "in_ωB97M-V": {"set_by": "the products' parting", "ΔH_kJ_per_mol": 177, "log10_of_the_prefactor_of_exp(−ΔH/RT)_per_s": 19.9}}, "400 °C": {"log10_of_the_rate_per_s": {"ωB97M-V": 6.2, "PBE0-D3(BJ)": 6.8, "r²SCAN-D4": 7.4, "ωB97M(2)": 5.4, "CCSD(T)": 5.4}, "spread_across_methods_in_powers_of_ten": 2.0, "in_ωB97M-V": {"set_by": "the products' parting", "ΔH_kJ_per_mol": 175, "log10_of_the_prefactor_of_exp(−ΔH/RT)_per_s": 19.8}}}, "species": [{"species": "Pb(NEt2)2", "name": "bis(diethylamido)lead", "formula": "C8H20N2Pb", "spin": "singlet", "spins_tried": ["singlet", "triplet"], "starts_relaxed": {"by the learned potential": 54, "by DFT, until clearly higher": 6}, "in_PBE0-D3(BJ)": {"bonds_to_the_centre": [{"ligand": "NEt2", "count": 1, "distances_Å": {"Pb–N": 2.144}, "bond_order": 0.97, "relaxed_force_constant_N_per_m": 224, "ligand's_intrinsic_charge_e": -0.33}, {"ligand": "NEt2", "count": 1, "distances_Å": {"Pb–N": 2.158}, "bond_order": 0.94, "relaxed_force_constant_N_per_m": 214, "ligand's_intrinsic_charge_e": -0.32}], "angles_degrees": {"N–Pb–N": [96]}, "centre's_charge_e": {"intrinsic": 0.65, "Bader": 1.01}, "dipole_moment_D": 0.85, "highest_filled_level_eV": -5.4, "orbital_gap_eV": 3.85, "zero_point_energy_kJ_per_mol": 724.2, "entropy_at_298_K_J_per_mol_K": 542, "strongest_harmonic_infrared_bands_[cm⁻¹,km/mol]": [[1040, 81], [1232, 106], [2936, 194], [3043, 105], [3119, 159]], "atoms_Å": "Pb 0.000 0.000 0.000; C -2.583 0.434 -3.173; C -2.575 0.017 -1.708; N -1.463 -0.824 -1.334; C -1.452 -2.153 -1.894; C -2.668 -2.996 -1.531; H -1.659 0.959 -3.426; H -3.426 1.095 -3.384; H -2.667 -0.431 -3.834; H -3.534 -0.466 -1.473; H -2.545 0.923 -1.089; H -0.559 -2.661 -1.524; H -1.355 -2.132 -2.992; H -2.546 -4.012 -1.911; H -3.591 -2.597 -1.955; H -2.788 -3.046 -0.446; C 2.455 -1.385 1.658; C 2.693 -1.697 0.196; N 1.630 -1.248 -0.665; C 1.805 -1.627 -2.045; C 2.989 -0.961 -2.740; H 3.266 -1.780 2.273; H 1.522 -1.834 2.012; H 2.408 -0.307 1.836; H 3.660 -1.259 -0.092; H 2.819 -2.788 0.081; H 0.899 -1.367 -2.596; H 1.918 -2.721 -2.131; H 2.897 0.126 -2.690; H 3.026 -1.255 -3.792; H 3.942 -1.240 -2.287"}}, {"species": "Pb(NEt2)", "name": "(diethylamido)lead", "formula": "C4H10NPb", "spin": "doublet", "⟨S²⟩_in_ωB97M-V": 0.753, "spins_tried": ["doublet", "quartet"], "starts_relaxed": {"by the learned potential": 66, "by DFT, until clearly higher": 6}, "in_PBE0-D3(BJ)": {"bonds_to_the_centre": [{"ligand": "NEt2", "count": 1, "distances_Å": {"Pb–N": 2.136}, "bond_order": 1.12, "relaxed_force_constant_N_per_m": 236, "ligand's_intrinsic_charge_e": -0.25}], "centre's_charge_e": {"intrinsic": 0.25, "Bader": 0.47}, "centre's_intrinsic_spin_population": 1.04, "dipole_moment_D": 0.37, "highest_filled_level_eV": -4.2, "orbital_gap_eV": 2.17, "zero_point_energy_kJ_per_mol": 361.2, "entropy_at_298_K_J_per_mol_K": 401, "strongest_harmonic_infrared_bands_[cm⁻¹,km/mol]": [[1380, 41], [2958, 68], [2966, 105], [3043, 43], [3120, 71]], "atoms_Å": "Pb 0.000 0.000 0.000; C 2.065 -3.503 -0.406; C 2.143 -2.224 0.418; N 1.853 -1.012 -0.320; C 2.905 -0.652 -1.242; C 2.701 0.682 -1.923; H 2.788 -3.506 -1.223; H 1.067 -3.615 -0.836; H 2.269 -4.374 0.221; H 1.435 -2.300 1.249; H 3.145 -2.148 0.868; H 3.863 -0.633 -0.696; H 3.024 -1.424 -2.016; H 2.626 1.492 -1.193; H 3.541 0.898 -2.586; H 1.788 0.688 -2.523"}}, {"species": "NEt2", "name": "diethylaminyl radical", "formula": "C4H10N", "smiles": "CC[N]CC", "spin": "doublet", "⟨S²⟩_in_ωB97M-V": 0.754}], "run_times": ["search over shapes, conformers and spins, with the learned potential OrbMol-v2, 3 runs (15 to 31 atoms): 29 to 289 s each on 4 vCPUs (AMD EPYC).", "PBE0-D3(BJ) relaxations and vibrations, in the DFT code (31 atoms): 1,110 s on 16 vCPUs (AMD EPYC).", "single points in four functionals, with PBE0's charges and bond orders, in the DFT code (31 atoms): 206 s on 16 vCPUs (AMD EPYC).", "PBE0-D3(BJ) relaxations and vibrations, in the DFT code (16 atoms): 964 s on 8 vCPUs (AMD EPYC).", "single points in four functionals, with PBE0's charges and bond orders, in the DFT code (16 atoms): 290 s on 8 vCPUs (Intel Xeon).", "PBE0-D3(BJ) relaxations and vibrations, in the DFT code (15 atoms): 48 s on 4 vCPUs (AMD EPYC).", "single points in four functionals, with PBE0's charges and bond orders, in the DFT code (15 atoms): 64 s on 4 vCPUs (AMD EPYC).", "PBE0 single points without and with spin–orbit coupling, in the DFT code (31 atoms): 23 s on 16 vCPUs (AMD EPYC).", "CCSD(T) in a triple-zeta basis, and MP2 in a quadruple-zeta one, in the DFT code (31 atoms): 58 s on one H200.", "PBE0 single points without and with spin–orbit coupling, in the DFT code, 2 runs (15 to 16 atoms): 57 to 102 s each on 4 vCPUs (AMD EPYC).", "CCSD(T) in a triple-zeta basis, and MP2 in a quadruple-zeta one, in the DFT code, 2 runs (15 to 16 atoms): 129 to 1,754 s each on 16 vCPUs (AMD EPYC).", "PBE0-D3(BJ) single points of the two unrelaxed fragments, in the DFT code (16 atoms): 29 s on 8 vCPUs (AMD EPYC)."]}